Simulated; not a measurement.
{"material": "ZrSi₂ on N-terminated diamond(110)", "family": "contacts to diamond", "design": {"semiconductor": "diamond", "face": "(110)", "contact": "ZrSi2", "termination": "N"}, "name": "ZrSi₂ on N-terminated diamond(110)", "semiconductor": "diamond", "semiconductor_face": "(110)", "contact": "ZrSi2", "contact_structure": "C49", "contact_space_group": "Cmcm", "spin": "none, so any magnetic order is left out", "terminating_element": "N", "segregated_element": null, "method": "Periodic cells of alternating semiconductor and contact, each with two interfaces and its own orientation of the contact, which takes the strain. The learned potential PET-MAD chose each cell's endings and arrangement. Our DFT code then relaxed all but the semiconductor's middle in r²SCAN (PAW, 480 eV). A barrier joins r²SCAN's Fermi level to the bulk's HSE06 band edges through the electrostatic potential in that middle, with spin–orbit coupling in the valence edge. It and the interface energy are means of the cell's two interfaces. The interface energy is against the bulk semiconductor and the strained contact, whose strain energy is the learned potential's, at the chemical potentials given, which are in the middle of any range that is left free, and against the pure element for any added atoms. That with no reservoir has each cell at the potentials that favour it least, of those that the two crystals allow. A relaxation has settled once its forces are under 0.12 eV/Å and the next step promises under 0.03 eV, or once they are under 0.35 eV/Å and two steps have gained under 0.03 eV.", "check_against_measurements": {"summary": "This method failed its comparison with measurements on such contacts. Against published hole barriers of 38 contacts on bare or terminated diamond, it was 0.62 eV off (root mean square), and 0.31 eV too high on average. The difference between two contacts or terminations was 0.66 eV off, which ties with the 0.67 eV of predicting none. Compounds and interface energies are unchecked. That comparison came before terminated faces were made to keep their order, and a rerun of most of those cases was no better. The calculated gap is 5.30 eV, against a measured 5.47 (as quoted by Baumann and Nemanich, Journal of Applied Physics 83, 2072, 1998). So these values are this method's, and aren't known to be a real contact's.", "properties": {}}, "notes": ["every interface is clean and at 0 K; the search lets the outer 3 to 4 Å of each crystal mix, which for a reactive metal can take up most or all of the contact, as that may be only 11 Å thick", "the search is short and can miss the lowest arrangement, and the barriers have no image lowering or band bending", "the k-mesh is shifted to leave out the zone's centre, so states at a band's very edge aren't sampled; a negative barrier means that the Fermi level lies in the band, and its size is rough", "VASP supplied the band edges' small steps from the k-mesh to the true extrema, and the spin–orbit shift", "each face has one terminating atom for each of its outer atoms, and the search favoured arrangements that keep that layer on it under the contact"], "electron_barrier_eV": 2.77, "hole_barrier_eV": 2.52, "hse06_band_gap_eV": 5.3, "interface_energy_J_per_m2": 4.5, "interface_energy_with_no_reservoir_J_per_m2": 5.09, "values_are": "means over the cells", "cells_without_a_result": 0, "barrier_standard_error_eV": 0.17, "barrier_standard_error_is": "from these cells' scatter", "chemical_potentials_against_the_elements_eV": {"C": 0.0, "Zr": -0.99, "Si": -0.5}, "cells": [{"contact_face": "(010)", "contact_strains_percent": [3.0, -3.4], "area_angstrom2": 53.8, "formula": "C168N24Si24Zr16", "electron_barrier_eV": 3.03, "hole_barrier_eV": 2.27, "interface_energy_J_per_m2": 4.52, "k_mesh": [4, 4, 1], "largest_force_eV_per_angstrom": 0.243, "relaxation_settled": true, "thickest_mixed_layer_angstrom": 0.0, "contact_atoms": 40, "contact_atoms_over_3.6_angstrom_from_the_semiconductors": 32, "structure_from_the_learned_potential": {"lattice_angstrom": [[0.0, 7.121, 0.0], [-7.553, 0.0, 0.0], [1.903, -1.758, 33.942]], "species": ["Si", "Si", "Si", "Si", "Si", "Si", "Si", "Si", "Zr", "Zr", "Zr", "Zr", "N", "N", "N", "N", "N", "N", "N", "N", "N", "N", "N", "N", "C", "C", "C", "C", "C", "C", "C", "C", "C", "C", "C", "C", "C", "C", "C", "C", "C", "C", "C", "C", "C", "C", "C", "C", "C", "C", "C", "C", "C", "C", "C", "C", "C", "C", "C", "C", "C", "C", "C", "C", "C", "C", "C", "C", "C", "C", "C", "C", "C", "C", "C", "C", "C", "C", "C", "C", "C", "C", "C", "C", "C", "C", "C", "C", "C", "C", "C", "C", "C", "C", "C", "C", "C", "C", "C", "C", "C", "C", "C", "C", "C", "C", "C", "C", "C", "C", "C", "C", "C", "C", "C", "C", "C", "C", "C", "C", "C", "C", "C", "C", "C", "C", "C", "C", "C", "C", "C", "C", "C", "C", "C", "C", "C", "C", "C", "C", "C", "C", "C", "C", "C", "C", "C", "C", "C", "C", "C", "C", "C", "C", "C", "C", "C", "C", "C", "C", "C", "C", "C", "C", "C", "C", "C", "C", "C", "C", "C", "C", "C", "C", "C", "C", "C", "C", "C", "C", "C", "C", "C", "C", "C", "C", "C", "C", "C", "C", "C", "C", "N", "N", "N", "N", "N", "N", "N", "N", "N", "N", "N", "N", "Zr", "Zr", "Zr", "Zr", "Si", "Si", "Si", "Si", "Si", "Si", "Si", "Si", "Zr", "Zr", "Zr", "Zr", "Si", "Si", "Si", "Si", "Si", "Si", "Si", "Si", "Zr", "Zr", "Zr", "Zr"], "cartesian_positions_angstrom": [[-2.526, 6.242, -12.026], [-2.526, 2.682, -12.026], [-4.416, 4.45, -11.971], [-4.416, 0.891, -11.971], [-0.636, 4.448, -11.974], [-0.636, 0.888, -11.974], [-6.301, 6.247, -11.883], [-6.301, 2.686, -11.882], [-4.126, 6.2, -9.769], [-0.924, 6.194, -9.77], [-4.125, 2.64, -9.767], [-0.924, 2.633, -9.77], [-2.525, 6.382, -8.521], [-2.523, 2.818, -8.518], [-4.124, 1.046, -8.206], [-0.923, 1.047, -8.208], [-4.125, 4.609, -8.207], [-0.92, 4.607, -8.205], [-6.298, 4.457, -8.047], [-6.299, 0.9, -8.057], [-5.137, 0.088, -8.04], [-7.463, 0.091, -8.041], [-5.135, 3.648, -8.035], [-7.462, 3.647, -8.039], [-2.521, 6.093, -7.114], [-2.514, 2.525, -7.113], [-1.2, 1.751, -6.95], [-3.832, 1.755, -6.954], [-3.835, 5.313, -6.95], [-1.206, 5.316, -6.95], [-6.299, 1.81, -6.866], [-6.298, 5.372, -6.862], [-7.542, 2.713, -6.845], [-7.542, 6.275, -6.85], [-5.054, 6.271, -6.85], [-5.054, 2.708, -6.847], [-2.521, 7.12, -5.768], [-2.521, 3.552, -5.768], [-3.783, 4.436, -5.695], [-1.262, 4.439, -5.694], [-1.256, 0.879, -5.692], [-3.79, 0.876, -5.7], [-7.555, 3.572, -5.615], [-5.048, 0.007, -5.62], [-6.299, 0.913, -5.617], [-7.552, 0.009, -5.619], [-6.299, 4.47, -5.618], [-5.044, 3.57, -5.62], [-2.522, 6.231, -4.454], [-2.52, 2.667, -4.452], [-3.77, 5.337, -4.419], [-1.271, 5.341, -4.419], [-1.27, 1.78, -4.417], [-3.766, 1.773, -4.422], [-0.003, 2.669, -4.386], [-5.037, 6.23, -4.387], [-0.004, 6.231, -4.386], [-5.029, 2.669, -4.386], [-6.298, 5.345, -4.38], [-6.293, 1.789, -4.379], [0.0, 0.0, -3.147], [-1.259, 4.451, -3.147], [0.0, 3.561, -3.147], [-1.259, 0.89, -3.147], [-5.036, 0.0, -3.147], [-6.294, 4.451, -3.147], [-5.036, 3.561, -3.147], [-6.294, 0.89, -3.147], [-2.518, 0.0, -3.147], [-3.777, 4.451, -3.147], [-2.518, 3.561, -3.147], [-3.777, 0.89, -3.147], [-6.294, 1.78, -1.888], [0.0, 6.231, -1.888], [-6.294, 5.341, -1.888], [0.0, 2.67, -1.888], [-3.777, 1.78, -1.888], [-5.036, 6.231, -1.888], [-3.777, 5.341, -1.888], [-5.036, 2.67, -1.888], [-1.259, 1.78, -1.888], [-2.518, 6.231, -1.888], [-1.259, 5.341, -1.888], [-2.518, 2.67, -1.888], [-5.036, 3.561, -0.629], [-6.294, 0.89, -0.629], [-5.036, 0.0, -0.629], [-6.294, 4.451, -0.629], [-2.518, 3.561, -0.629], [-3.777, 0.89, -0.629], [-2.518, 0.0, -0.629], [-3.777, 4.451, -0.629], [0.0, 3.561, -0.629], [-1.259, 0.89, -0.629], [0.0, 0.0, -0.629], [-1.259, 4.451, -0.629], [-3.777, 5.341, 0.629], [-5.036, 2.67, 0.629], [-3.777, 1.78, 0.629], [-5.036, 6.231, 0.629], [-1.259, 5.341, 0.629], [-2.518, 2.67, 0.629], [-1.259, 1.78, 0.629], [-2.518, 6.231, 0.629], [-6.294, 5.341, 0.629], [-7.553, 2.67, 0.629], [-6.294, 1.78, 0.629], [-7.553, 6.231, 0.629], [-2.518, 0.0, 1.888], [-3.777, 4.451, 1.888], [-2.518, 3.561, 1.888], [-3.777, 0.89, 1.888], [0.0, 0.0, 1.888], [-1.259, 4.451, 1.888], [0.0, 3.561, 1.888], [-1.259, 0.89, 1.888], [-5.036, 0.0, 1.888], [-6.294, 4.451, 1.888], [-5.036, 3.561, 1.888], [-6.294, 0.89, 1.888], [-1.259, 1.78, 3.147], [-2.518, 6.231, 3.147], [-1.259, 5.341, 3.147], [-2.518, 2.67, 3.147], [-6.294, 1.78, 3.147], [-7.553, 6.231, 3.147], [-6.294, 5.341, 3.147], [-7.553, 2.67, 3.147], [-3.777, 1.78, 3.147], [-5.036, 6.231, 3.147], [-3.777, 5.341, 3.147], [-5.036, 2.67, 3.147], [-2.52, 0.008, 4.393], [-1.254, 4.449, 4.396], [-3.783, 0.893, 4.399], [-2.517, 3.565, 4.393], [-3.78, 4.448, 4.397], [-5.044, 3.567, 4.405], [-5.039, -0.002, 4.411], [-1.254, 0.891, 4.399], [-7.548, 3.562, 4.407], [-7.544, 0.006, 4.404], [-6.29, 0.893, 4.417], [-6.298, 4.454, 4.416], [-1.257, 5.339, 5.647], [-2.519, 6.233, 5.637], [-3.78, 1.78, 5.651], [-2.516, 2.672, 5.638], [-3.782, 5.341, 5.644], [-1.255, 1.777, 5.652], [-5.04, 2.669, 5.662], [-5.041, 6.231, 5.673], [-7.548, 2.665, 5.664], [0.001, 6.23, 5.66], [-6.292, 1.781, 5.688], [-6.297, 5.346, 5.687], [-1.253, 4.451, 6.893], [-2.518, 0.014, 6.874], [-2.516, 3.571, 6.879], [-3.786, 0.888, 6.894], [-1.253, 0.89, 6.896], [-3.779, 4.453, 6.89], [-5.043, 3.559, 6.926], [-5.048, 7.114, 6.941], [-7.545, 3.554, 6.931], [-7.546, -0.008, 6.929], [-6.295, 4.446, 6.968], [-6.298, 0.884, 6.97], [-2.516, 6.26, 8.116], [-1.272, 5.348, 8.128], [-2.522, 2.692, 8.119], [-1.271, 1.789, 8.13], [-3.772, 1.788, 8.13], [-3.767, 5.355, 8.124], [-5.026, 2.662, 8.202], [-0.014, 6.218, 8.206], [-5.031, 6.214, 8.213], [-0.011, 2.656, 8.208], [-6.3, 5.337, 8.281], [-6.292, 1.779, 8.28], [-1.275, 0.931, 9.361], [-1.28, 4.484, 9.356], [-3.766, 4.496, 9.357], [-3.758, 0.927, 9.359], [-2.515, 0.028, 9.373], [-2.527, 3.589, 9.373], [-4.978, 3.532, 9.463], [-0.056, 3.534, 9.465], [-0.061, 7.088, 9.467], [-4.982, 7.099, 9.464], [-6.292, 4.305, 9.62], [-6.301, 0.745, 9.622], [-1.358, 1.874, 10.55], [-3.678, 5.431, 10.553], [-3.689, 1.868, 10.55], [-1.361, 5.428, 10.547], [-2.525, 2.671, 10.557], [-2.517, 6.24, 10.561], [-0.342, 2.824, 10.721], [-4.704, 2.82, 10.721], [-0.349, 6.383, 10.724], [-4.693, 6.385, 10.717], [-6.297, 1.034, 11.026], [-6.299, 4.59, 11.024], [-0.337, 0.884, 12.284], [-4.707, 0.87, 12.284], [-4.707, 4.431, 12.282], [-0.338, 4.443, 12.283], [-2.522, 0.927, 14.382], [-2.523, 4.487, 14.381], [-4.406, 6.246, 14.487], [-4.406, 2.686, 14.486], [-0.63, 6.25, 14.49], [-0.63, 2.69, 14.49], [-6.298, 0.923, 14.545], [-6.299, 4.484, 14.545], [-2.521, 2.698, 16.604], [-2.521, 6.258, 16.604], [-6.292, 2.696, 16.677], [-6.292, 6.256, 16.677], [-4.398, 0.917, 17.472], [-4.398, 4.478, 17.472], [-0.637, 0.917, 17.464], [-0.637, 4.478, 17.464], [-2.52, 0.919, 18.981], [-2.52, 4.48, 18.981], [-6.282, 0.919, 18.993], [-6.282, 4.48, 18.993], [-4.396, 6.261, 19.846], [-4.396, 2.7, 19.846], [-0.625, 6.259, 19.78], [-0.625, 2.698, 19.78]]}, "structure_relaxed_in_r2scan": {"lattice_angstrom": [[0.0, 7.121, 0.0], [-7.553, 0.0, 0.0], [1.897, -1.766, 33.98]], "species": ["Si", "Si", "Si", "Si", "Si", "Si", "Si", "Si", "Zr", "Zr", "Zr", "Zr", "N", "N", "N", "N", "N", "N", "N", "N", "N", "N", "N", "N", "C", "C", "C", "C", "C", "C", "C", "C", "C", "C", "C", "C", "C", "C", "C", "C", "C", "C", "C", "C", "C", "C", "C", "C", "C", "C", "C", "C", "C", "C", "C", "C", "C", "C", "C", "C", "C", "C", "C", "C", "C", "C", "C", "C", "C", "C", "C", "C", "C", "C", "C", "C", "C", "C", "C", "C", "C", "C", "C", "C", "C", "C", "C", "C", "C", "C", "C", "C", "C", "C", "C", "C", "C", "C", "C", "C", "C", "C", "C", "C", "C", "C", "C", "C", "C", "C", "C", "C", "C", "C", "C", "C", "C", "C", "C", "C", "C", "C", "C", "C", "C", "C", "C", "C", "C", "C", "C", "C", "C", "C", "C", "C", "C", "C", "C", "C", "C", "C", "C", "C", "C", "C", "C", "C", "C", "C", "C", "C", "C", "C", "C", "C", "C", "C", "C", "C", "C", "C", "C", "C", "C", "C", "C", "C", "C", "C", "C", "C", "C", "C", "C", "C", "C", "C", "C", "C", "C", "C", "C", "C", "C", "C", "C", "C", "C", "C", "C", "C", "N", "N", "N", "N", "N", "N", "N", "N", "N", "N", "N", "N", "Zr", "Zr", "Zr", "Zr", "Si", "Si", "Si", "Si", "Si", "Si", "Si", "Si", "Zr", "Zr", "Zr", "Zr", "Si", "Si", "Si", "Si", "Si", "Si", "Si", "Si", "Zr", "Zr", "Zr", "Zr"], "cartesian_positions_angstrom": [[-2.524, 6.189, -12.068], [-2.524, 2.628, -12.068], [-4.399, 4.407, -12.005], [-4.399, 0.847, -12.005], [-0.645, 4.406, -12.004], [-0.645, 0.846, -12.004], [-6.299, 6.198, -11.866], [-6.299, 2.638, -11.866], [-4.129, 6.147, -9.82], [-0.916, 6.151, -9.822], [-4.129, 2.587, -9.82], [-0.916, 2.591, -9.821], [-2.522, 6.299, -8.586], [-2.522, 2.738, -8.586], [-4.106, 1.008, -8.187], [-0.941, 1.008, -8.192], [-4.106, 4.569, -8.187], [-0.939, 4.57, -8.19], [-6.3, 4.44, -8.043], [-6.3, 0.878, -8.045], [-5.136, 0.063, -8.038], [-7.464, 0.064, -8.038], [-5.136, 3.624, -8.037], [-7.463, 3.624, -8.036], [-2.521, 6.075, -7.147], [-2.52, 2.513, -7.147], [-1.203, 1.745, -6.959], [-3.838, 1.747, -6.957], [-3.838, 5.307, -6.957], [-1.204, 5.307, -6.959], [-6.3, 1.792, -6.858], [-6.298, 5.354, -6.857], [-7.544, 2.702, -6.85], [-7.544, 6.263, -6.853], [-5.052, 6.262, -6.854], [-5.054, 2.7, -6.853], [-2.523, 7.112, -5.77], [-2.522, 3.551, -5.771], [-3.785, 4.436, -5.691], [-1.259, 4.436, -5.693], [-1.259, 0.874, -5.692], [-3.787, 0.873, -5.694], [-7.553, 3.568, -5.618], [-5.047, 0.004, -5.62], [-6.299, 0.905, -5.611], [-7.552, 0.006, -5.62], [-6.298, 4.464, -5.612], [-5.044, 3.566, -5.621], [-2.521, 6.228, -4.452], [-2.52, 2.667, -4.453], [-3.772, 5.338, -4.42], [-1.27, 5.337, -4.421], [-1.27, 1.777, -4.42], [-3.77, 1.775, -4.422], [-0.004, 2.667, -4.387], [-5.036, 6.228, -4.387], [-0.004, 6.228, -4.386], [-5.033, 2.668, -4.387], [-6.297, 5.345, -4.38], [-6.294, 1.786, -4.378], [0.0, 0.0, -3.147], [-1.259, 4.451, -3.147], [0.0, 3.561, -3.147], [-1.259, 0.89, -3.147], [-5.036, 0.0, -3.147], [-6.294, 4.451, -3.147], [-5.036, 3.561, -3.147], [-6.294, 0.89, -3.147], [-2.518, 0.0, -3.147], [-3.777, 4.451, -3.147], [-2.518, 3.561, -3.147], [-3.777, 0.89, -3.147], [-6.294, 1.78, -1.888], [0.0, 6.231, -1.888], [-6.294, 5.341, -1.888], [0.0, 2.67, -1.888], [-3.777, 1.78, -1.888], [-5.036, 6.231, -1.888], [-3.777, 5.341, -1.888], [-5.036, 2.67, -1.888], [-1.259, 1.78, -1.888], [-2.518, 6.231, -1.888], [-1.259, 5.341, -1.888], [-2.518, 2.67, -1.888], [-5.036, 3.561, -0.629], [-6.294, 0.89, -0.629], [-5.036, 0.0, -0.629], [-6.294, 4.451, -0.629], [-2.518, 3.561, -0.629], [-3.777, 0.89, -0.629], [-2.518, 0.0, -0.629], [-3.777, 4.451, -0.629], [0.0, 3.561, -0.629], [-1.259, 0.89, -0.629], [0.0, 0.0, -0.629], [-1.259, 4.451, -0.629], [-3.777, 5.341, 0.629], [-5.036, 2.67, 0.629], [-3.777, 1.78, 0.629], [-5.036, 6.231, 0.629], [-1.259, 5.341, 0.629], [-2.518, 2.67, 0.629], [-1.259, 1.78, 0.629], [-2.518, 6.231, 0.629], [-6.294, 5.341, 0.629], [-7.553, 2.67, 0.629], [-6.294, 1.78, 0.629], [-7.553, 6.231, 0.629], [-2.518, 0.0, 1.888], [-3.777, 4.451, 1.888], [-2.518, 3.561, 1.888], [-3.777, 0.89, 1.888], [0.0, 0.0, 1.888], [-1.259, 4.451, 1.888], [0.0, 3.561, 1.888], [-1.259, 0.89, 1.888], [-5.036, 0.0, 1.888], [-6.294, 4.451, 1.888], [-5.036, 3.561, 1.888], [-6.294, 0.89, 1.888], [-1.259, 1.78, 3.147], [-2.518, 6.231, 3.147], [-1.259, 5.341, 3.147], [-2.518, 2.67, 3.147], [-6.294, 1.78, 3.147], [-7.553, 6.231, 3.147], [-6.294, 5.341, 3.147], [-7.553, 2.67, 3.147], [-3.777, 1.78, 3.147], [-5.036, 6.231, 3.147], [-3.777, 5.341, 3.147], [-5.036, 2.67, 3.147], [-2.519, 0.002, 4.399], [-1.256, 4.45, 4.4], [-3.78, 0.892, 4.402], [-2.518, 3.561, 4.399], [-3.78, 4.45, 4.401], [-5.041, 3.561, 4.41], [-5.038, -0.0, 4.411], [-1.256, 0.89, 4.402], [-7.548, 3.562, 4.41], [-7.546, 0.003, 4.408], [-6.291, 0.891, 4.416], [-6.295, 4.452, 4.417], [-1.253, 5.336, 5.656], [-2.514, 6.229, 5.646], [-3.781, 1.779, 5.656], [-2.516, 2.668, 5.646], [-3.779, 5.341, 5.653], [-1.253, 1.777, 5.657], [-5.039, 2.669, 5.674], [-5.04, 6.227, 5.673], [-7.548, 2.667, 5.671], [0.003, 6.23, 5.67], [-6.293, 1.779, 5.69], [-6.296, 5.34, 5.691], [-1.255, 4.447, 6.902], [-2.518, 0.008, 6.886], [-2.52, 3.568, 6.885], [-3.782, 0.888, 6.902], [-1.254, 0.886, 6.902], [-3.781, 4.452, 6.9], [-5.039, 3.554, 6.942], [-5.041, 7.112, 6.942], [-7.545, 3.554, 6.94], [-7.545, -0.007, 6.94], [-6.292, 4.442, 6.98], [-6.292, 0.881, 6.979], [-2.517, 6.251, 8.124], [-1.268, 5.346, 8.137], [-2.516, 2.69, 8.124], [-1.266, 1.786, 8.137], [-3.768, 1.788, 8.136], [-3.769, 5.351, 8.135], [-5.03, 2.655, 8.212], [-0.009, 6.217, 8.212], [-5.031, 6.216, 8.213], [-0.008, 2.657, 8.213], [-6.298, 5.332, 8.292], [-6.296, 1.772, 8.291], [-1.276, 0.923, 9.37], [-1.273, 4.48, 9.369], [-3.763, 4.486, 9.368], [-3.762, 0.923, 9.369], [-2.519, 0.013, 9.375], [-2.52, 3.576, 9.374], [-4.972, 3.525, 9.477], [-0.058, 3.526, 9.48], [-0.062, 7.088, 9.478], [-4.976, 7.089, 9.476], [-6.291, 4.294, 9.664], [-6.296, 0.736, 9.664], [-1.354, 1.846, 10.554], [-3.681, 5.407, 10.554], [-3.682, 1.845, 10.554], [-1.355, 5.405, 10.552], [-2.518, 2.657, 10.556], [-2.517, 6.219, 10.56], [-0.324, 2.789, 10.711], [-4.713, 2.788, 10.709], [-0.327, 6.351, 10.709], [-4.71, 6.352, 10.707], [-6.293, 0.96, 11.103], [-6.294, 4.518, 11.102], [-0.346, 0.821, 12.341], [-4.686, 0.813, 12.34], [-4.686, 4.374, 12.339], [-0.346, 4.382, 12.341], [-2.516, 0.868, 14.385], [-2.516, 4.429, 14.385], [-4.415, 6.198, 14.523], [-4.415, 2.638, 14.523], [-0.615, 6.198, 14.522], [-0.615, 2.637, 14.522], [-6.29, 0.86, 14.587], [-6.29, 4.42, 14.586], [-2.518, 2.64, 16.616], [-2.518, 6.2, 16.616], [-6.288, 2.638, 16.707], [-6.288, 6.198, 16.707], [-4.397, 0.86, 17.523], [-4.397, 4.421, 17.523], [-0.633, 0.86, 17.502], [-0.633, 4.421, 17.502], [-2.52, 0.861, 18.974], [-2.52, 4.422, 18.974], [-6.284, 0.862, 18.996], [-6.284, 4.422, 18.996], [-4.399, 6.203, 19.882], [-4.399, 2.642, 19.882], [-0.629, 6.2, 19.792], [-0.629, 2.64, 19.792]]}}, {"contact_face": "(010)", "contact_strains_percent": [2.4, -2.9], "area_angstrom2": 53.8, "formula": "C156N24Si32Zr20", "electron_barrier_eV": 2.84, "hole_barrier_eV": 2.45, "interface_energy_J_per_m2": 4.43, "rough_electron_barriers_at_the_semiconductors_upper_and_lower_faces_from_the_field_in_its_middle_eV": [2.74, 2.94], "k_mesh": [4, 4, 1], "largest_force_eV_per_angstrom": 0.335, "relaxation_settled": true, "thickest_mixed_layer_angstrom": 0.0, "contact_atoms": 52, "contact_atoms_over_3.6_angstrom_from_the_semiconductors": 44, "structure_from_the_learned_potential": {"lattice_angstrom": [[0.0, 7.121, 0.0], [-7.553, 0.0, 0.0], [0.003, -0.455, 36.13]], "species": ["Si", "Si", "Si", "Si", "Si", "Si", "Si", "Si", "Zr", "Zr", "Zr", "Zr", "N", "N", "N", "N", "N", "N", "N", "N", "N", "N", "N", "N", "C", "C", "C", "C", "C", "C", "C", "C", "C", "C", "C", "C", "C", "C", "C", "C", "C", "C", "C", "C", "C", "C", "C", "C", "C", "C", "C", "C", "C", "C", "C", "C", "C", "C", "C", "C", "C", "C", "C", "C", "C", "C", "C", "C", "C", "C", "C", "C", "C", "C", "C", "C", "C", "C", "C", "C", "C", "C", "C", "C", "C", "C", "C", "C", "C", "C", "C", "C", "C", "C", "C", "C", "C", "C", "C", "C", "C", "C", "C", "C", "C", "C", "C", "C", "C", "C", "C", "C", "C", "C", "C", "C", "C", "C", "C", "C", "C", "C", "C", "C", "C", "C", "C", "C", "C", "C", "C", "C", "C", "C", "C", "C", "C", "C", "C", "C", "C", "C", "C", "C", "C", "C", "C", "C", "C", "C", "C", "C", "C", "C", "C", "C", "C", "C", "C", "C", "C", "C", "C", "C", "C", "C", "C", "C", "C", "C", "C", "C", "C", "C", "C", "C", "C", "C", "C", "C", "N", "N", "N", "N", "N", "N", "N", "N", "N", "N", "N", "N", "Zr", "Zr", "Zr", "Zr", "Si", "Si", "Si", "Si", "Si", "Si", "Si", "Si", "Zr", "Zr", "Zr", "Zr", "Si", "Si", "Si", "Si", "Si", "Si", "Si", "Si", "Zr", "Zr", "Zr", "Zr", "Si", "Si", "Si", "Si", "Si", "Si", "Si", "Si", "Zr", "Zr", "Zr", "Zr"], "cartesian_positions_angstrom": [[-5.049, 6.245, -12.024], [-5.048, 2.684, -12.026], [-6.935, 4.453, -11.975], [-6.935, 0.891, -11.975], [-3.162, 4.452, -11.976], [-3.162, 0.891, -11.977], [-1.27, 2.687, -11.878], [-1.27, 6.249, -11.878], [-6.646, 6.201, -9.766], [-6.646, 2.639, -9.77], [-3.447, 2.637, -9.771], [-3.447, 6.198, -9.771], [-5.047, 2.82, -8.52], [-5.045, 6.374, -8.516], [-6.636, 4.602, -8.209], [-6.647, 1.05, -8.202], [-3.452, 1.052, -8.207], [-3.447, 4.61, -8.212], [-1.267, 4.455, -8.048], [-0.102, 3.649, -8.041], [-0.104, 0.088, -8.036], [-2.437, 0.095, -8.04], [-1.267, 0.896, -8.054], [-2.436, 3.652, -8.038], [-5.04, 6.092, -7.109], [-5.042, 2.541, -7.113], [-6.355, 5.312, -6.953], [-6.352, 1.758, -6.948], [-3.727, 5.313, -6.956], [-3.731, 1.758, -6.95], [-1.27, 1.808, -6.866], [-1.268, 5.37, -6.861], [-2.512, 6.272, -6.854], [-0.022, 6.268, -6.847], [-0.026, 2.709, -6.85], [-2.511, 2.711, -6.853], [-5.041, -0.001, -5.759], [-5.041, 3.562, -5.761], [-6.31, 4.44, -5.691], [-6.314, 0.877, -5.69], [-3.776, 4.442, -5.696], [-3.772, 0.877, -5.695], [-2.516, 0.004, -5.622], [-1.265, 0.909, -5.619], [-2.52, 3.568, -5.619], [-0.016, 0.005, -5.623], [-1.266, 4.47, -5.613], [-0.013, 3.57, -5.622], [-5.033, 6.226, -4.446], [-5.033, 2.67, -4.449], [-6.284, 5.343, -4.417], [-6.281, 1.783, -4.415], [-3.782, 5.341, -4.419], [-3.786, 1.779, -4.419], [-2.521, 6.232, -4.386], [-2.523, 2.67, -4.384], [-7.548, 6.233, -4.39], [0.005, 2.672, -4.39], [-1.26, 1.791, -4.382], [-1.258, 5.355, -4.379], [0.0, 0.0, -3.147], [-1.259, 4.451, -3.147], [0.0, 3.561, -3.147], [-1.259, 0.89, -3.147], [-5.036, 0.0, -3.147], [-6.294, 4.451, -3.147], [-5.036, 3.561, -3.147], [-6.294, 0.89, -3.147], [-2.518, 0.0, -3.147], [-3.777, 4.451, -3.147], [-2.518, 3.561, -3.147], [-3.777, 0.89, -3.147], [-6.294, 1.78, -1.888], [0.0, 6.231, -1.888], [-6.294, 5.341, -1.888], [0.0, 2.67, -1.888], [-3.777, 1.78, -1.888], [-5.036, 6.231, -1.888], [-3.777, 5.341, -1.888], [-5.036, 2.67, -1.888], [-1.259, 1.78, -1.888], [-2.518, 6.231, -1.888], [-1.259, 5.341, -1.888], [-2.518, 2.67, -1.888], [-5.036, 3.561, -0.629], [-6.294, 0.89, -0.629], [-5.036, 0.0, -0.629], [-6.294, 4.451, -0.629], [-2.518, 3.561, -0.629], [-3.777, 0.89, -0.629], [-2.518, 0.0, -0.629], [-3.777, 4.451, -0.629], [0.0, 3.561, -0.629], [-1.259, 0.89, -0.629], [0.0, 0.0, -0.629], [-1.259, 4.451, -0.629], [-3.777, 5.341, 0.629], [-5.036, 2.67, 0.629], [-3.777, 1.78, 0.629], [-5.036, 6.231, 0.629], [-1.259, 5.341, 0.629], [-2.518, 2.67, 0.629], [-1.259, 1.78, 0.629], [-2.518, 6.231, 0.629], [-6.294, 5.341, 0.629], [-7.553, 2.67, 0.629], [-6.294, 1.78, 0.629], [-7.553, 6.231, 0.629], [-2.518, 0.0, 1.888], [-3.777, 4.451, 1.888], [-2.518, 3.561, 1.888], [-3.777, 0.89, 1.888], [0.0, 0.0, 1.888], [-1.259, 4.451, 1.888], [0.0, 3.561, 1.888], [-1.259, 0.89, 1.888], [-5.036, 0.0, 1.888], [-6.294, 4.451, 1.888], [-5.036, 3.561, 1.888], [-6.294, 0.89, 1.888], [-1.259, 1.78, 3.147], [-2.518, 6.231, 3.147], [-1.259, 5.341, 3.147], [-2.518, 2.67, 3.147], [-6.294, 1.78, 3.147], [-7.553, 6.231, 3.147], [-6.294, 5.341, 3.147], [-7.553, 2.67, 3.147], [-3.777, 1.78, 3.147], [-5.036, 6.231, 3.147], [-3.777, 5.341, 3.147], [-5.036, 2.67, 3.147], [-7.56, 3.563, 4.402], [-2.517, -0.001, 4.403], [-3.776, 4.451, 4.408], [-5.035, 0.003, 4.405], [-3.775, 0.891, 4.404], [-6.297, 4.447, 4.402], [-5.037, 3.565, 4.399], [-7.556, 0.0, 4.405], [-1.263, 4.452, 4.412], [-6.296, 0.89, 4.408], [-2.518, 3.561, 4.403], [-1.262, 0.893, 4.412], [-3.782, 1.786, 5.657], [-1.263, 5.345, 5.67], [-6.3, 5.341, 5.658], [-0.008, 2.678, 5.661], [-5.037, 2.679, 5.659], [-2.516, 6.239, 5.663], [-7.555, 6.235, 5.666], [-1.26, 1.784, 5.67], [-2.52, 2.674, 5.665], [-5.04, 6.231, 5.663], [-3.772, 5.348, 5.666], [-6.3, 1.79, 5.664], [-3.758, 0.893, 6.911], [-6.318, 4.445, 6.914], [-7.528, 3.565, 6.917], [-2.553, 0.009, 6.916], [-1.294, 4.441, 6.923], [-4.994, 3.57, 6.922], [-1.234, 0.888, 6.924], [-2.489, 3.555, 6.927], [-0.039, 7.12, 6.923], [-3.805, 4.464, 6.924], [-6.269, 0.901, 6.922], [-5.076, 0.007, 6.923], [-7.358, 2.693, 8.156], [-3.584, 1.761, 8.152], [-6.505, 5.322, 8.149], [-2.724, 6.255, 8.151], [-6.086, 1.804, 8.169], [-4.0, 5.367, 8.164], [-1.033, 1.758, 8.173], [-0.218, 6.218, 8.164], [-4.81, 2.699, 8.175], [-2.31, 2.646, 8.166], [-1.493, 5.32, 8.171], [-5.275, 6.26, 8.177], [-7.151, 3.404, 9.418], [-3.365, 1.056, 9.416], [-6.714, 4.62, 9.419], [-2.932, 6.96, 9.42], [-4.169, 4.673, 9.436], [-0.674, 1.058, 9.433], [-4.464, 3.41, 9.437], [-0.393, 6.912, 9.434], [-1.844, 4.611, 9.434], [-5.899, 1.115, 9.439], [-2.126, 3.344, 9.432], [-5.615, 6.971, 9.444], [-3.206, 2.357, 11.183], [-6.982, 2.105, 11.187], [-6.882, 5.916, 11.186], [-3.104, 5.664, 11.187], [-1.214, 4.005, 12.243], [-1.32, 0.446, 12.241], [-5.096, 4.012, 12.242], [-4.991, 0.45, 12.244], [-1.274, 2.225, 13.776], [-1.265, 5.786, 13.775], [-5.044, 5.788, 13.778], [-5.049, 2.227, 13.777], [-3.158, 4.006, 14.547], [-6.935, 0.446, 14.547], [-6.934, 4.005, 14.553], [-3.158, 0.445, 14.552], [-5.048, 4.005, 16.697], [-1.27, 4.005, 16.692], [-5.047, 0.444, 16.697], [-1.272, 0.444, 16.692], [-3.157, 5.782, 16.724], [-6.934, 5.788, 16.724], [-3.157, 2.227, 16.724], [-6.934, 2.221, 16.724], [-5.046, 5.785, 18.862], [-1.269, 5.785, 18.86], [-5.046, 2.224, 18.862], [-1.269, 2.224, 18.86], [-3.151, 4.005, 19.643], [-6.941, 4.005, 19.646], [-3.151, 0.445, 19.644], [-6.941, 0.445, 19.644], [-3.144, 5.784, 21.22], [-6.946, 5.784, 21.221], [-3.144, 2.224, 21.22], [-6.946, 2.224, 21.221], [-1.268, 4.005, 22.038], [-5.045, 4.002, 21.965], [-1.269, 0.444, 22.038], [-5.044, 0.442, 21.965]]}, "structure_relaxed_in_r2scan": {"lattice_angstrom": [[0.0, 7.121, 0.0], [-7.553, 0.0, 0.0], [-0.012, -0.41, 36.102]], "species": ["Si", "Si", "Si", "Si", "Si", "Si", "Si", "Si", "Zr", "Zr", "Zr", "Zr", "N", "N", "N", "N", "N", "N", "N", "N", "N", "N", "N", "N", "C", "C", "C", "C", "C", "C", "C", "C", "C", "C", "C", "C", "C", "C", "C", "C", "C", "C", "C", "C", "C", "C", "C", "C", "C", "C", "C", "C", "C", "C", "C", "C", "C", "C", "C", "C", "C", "C", "C", "C", "C", "C", "C", "C", "C", "C", "C", "C", "C", "C", "C", "C", "C", "C", "C", "C", "C", "C", "C", "C", "C", "C", "C", "C", "C", "C", "C", "C", "C", "C", "C", "C", "C", "C", "C", "C", "C", "C", "C", "C", "C", "C", "C", "C", "C", "C", "C", "C", "C", "C", "C", "C", "C", "C", "C", "C", "C", "C", "C", "C", "C", "C", "C", "C", "C", "C", "C", "C", "C", "C", "C", "C", "C", "C", "C", "C", "C", "C", "C", "C", "C", "C", "C", "C", "C", "C", "C", "C", "C", "C", "C", "C", "C", "C", "C", "C", "C", "C", "C", "C", "C", "C", "C", "C", "C", "C", "C", "C", "C", "C", "C", "C", "C", "C", "C", "C", "N", "N", "N", "N", "N", "N", "N", "N", "N", "N", "N", "N", "Zr", "Zr", "Zr", "Zr", "Si", "Si", "Si", "Si", "Si", "Si", "Si", "Si", "Zr", "Zr", "Zr", "Zr", "Si", "Si", "Si", "Si", "Si", "Si", "Si", "Si", "Zr", "Zr", "Zr", "Zr", "Si", "Si", "Si", "Si", "Si", "Si", "Si", "Si", "Zr", "Zr", "Zr", "Zr"], "cartesian_positions_angstrom": [[-5.029, 6.192, -12.071], [-5.029, 2.632, -12.072], [-6.904, 4.408, -12.0], [-6.904, 0.847, -12.001], [-3.153, 4.408, -12.0], [-3.153, 0.847, -12.001], [-1.252, 2.638, -11.863], [-1.253, 6.199, -11.863], [-6.632, 6.152, -9.824], [-6.632, 2.589, -9.824], [-3.424, 2.59, -9.825], [-3.425, 6.151, -9.822], [-5.027, 2.738, -8.585], [-5.028, 6.303, -8.583], [-6.611, 4.572, -8.195], [-6.602, 1.009, -8.192], [-3.446, 1.013, -8.193], [-3.45, 4.568, -8.196], [-1.252, 4.436, -8.041], [-0.086, 3.625, -8.044], [-0.084, 0.067, -8.043], [-2.42, 0.063, -8.04], [-1.254, 0.871, -8.038], [-2.417, 3.625, -8.046], [-5.032, 6.071, -7.146], [-5.03, 2.512, -7.149], [-6.351, 5.305, -6.96], [-6.353, 1.751, -6.957], [-3.709, 5.307, -6.962], [-3.707, 1.751, -6.961], [-1.254, 1.793, -6.858], [-1.252, 5.356, -6.861], [-2.496, 6.265, -6.854], [-0.008, 6.267, -6.857], [-0.014, 2.709, -6.854], [-2.493, 2.708, -6.857], [-5.031, -0.01, -5.768], [-5.024, 3.55, -5.769], [-6.294, 4.429, -5.696], [-6.296, 0.874, -5.694], [-3.758, 4.434, -5.695], [-3.766, 0.876, -5.695], [-2.507, 0.008, -5.624], [-1.254, 0.908, -5.608], [-2.502, 3.562, -5.619], [-0.002, 0.006, -5.621], [-1.257, 4.472, -5.613], [-0.006, 3.568, -5.619], [-5.036, 6.225, -4.449], [-5.039, 2.666, -4.45], [-6.287, 5.332, -4.425], [-6.289, 1.776, -4.422], [-3.784, 5.335, -4.422], [-3.789, 1.775, -4.422], [-2.524, 6.233, -4.39], [-2.525, 2.667, -4.385], [-7.548, 6.23, -4.388], [0.002, 2.67, -4.387], [-1.26, 1.791, -4.377], [-1.26, 5.353, -4.378], [0.0, 0.0, -3.147], [-1.259, 4.451, -3.147], [0.0, 3.561, -3.147], [-1.259, 0.89, -3.147], [-5.036, 0.0, -3.147], [-6.294, 4.451, -3.147], [-5.036, 3.561, -3.147], [-6.294, 0.89, -3.147], [-2.518, 0.0, -3.147], [-3.777, 4.451, -3.147], [-2.518, 3.561, -3.147], [-3.777, 0.89, -3.147], [-6.294, 1.78, -1.888], [0.0, 6.231, -1.888], [-6.294, 5.341, -1.888], [0.0, 2.67, -1.888], [-3.777, 1.78, -1.888], [-5.036, 6.231, -1.888], [-3.777, 5.341, -1.888], [-5.036, 2.67, -1.888], [-1.259, 1.78, -1.888], [-2.518, 6.231, -1.888], [-1.259, 5.341, -1.888], [-2.518, 2.67, -1.888], [-5.036, 3.561, -0.629], [-6.294, 0.89, -0.629], [-5.036, 0.0, -0.629], [-6.294, 4.451, -0.629], [-2.518, 3.561, -0.629], [-3.777, 0.89, -0.629], [-2.518, 0.0, -0.629], [-3.777, 4.451, -0.629], [0.0, 3.561, -0.629], [-1.259, 0.89, -0.629], [0.0, 0.0, -0.629], [-1.259, 4.451, -0.629], [-3.777, 5.341, 0.629], [-5.036, 2.67, 0.629], [-3.777, 1.78, 0.629], [-5.036, 6.231, 0.629], [-1.259, 5.341, 0.629], [-2.518, 2.67, 0.629], [-1.259, 1.78, 0.629], [-2.518, 6.231, 0.629], [-6.294, 5.341, 0.629], [-7.553, 2.67, 0.629], [-6.294, 1.78, 0.629], [-7.553, 6.231, 0.629], [-2.518, 0.0, 1.888], [-3.777, 4.451, 1.888], [-2.518, 3.561, 1.888], [-3.777, 0.89, 1.888], [0.0, 0.0, 1.888], [-1.259, 4.451, 1.888], [0.0, 3.561, 1.888], [-1.259, 0.89, 1.888], [-5.036, 0.0, 1.888], [-6.294, 4.451, 1.888], [-5.036, 3.561, 1.888], [-6.294, 0.89, 1.888], [-1.259, 1.78, 3.147], [-2.518, 6.231, 3.147], [-1.259, 5.341, 3.147], [-2.518, 2.67, 3.147], [-6.294, 1.78, 3.147], [-7.553, 6.231, 3.147], [-6.294, 5.341, 3.147], [-7.553, 2.67, 3.147], [-3.777, 1.78, 3.147], [-5.036, 6.231, 3.147], [-3.777, 5.341, 3.147], [-5.036, 2.67, 3.147], [-7.55, 3.562, 4.406], [-2.515, -0.002, 4.406], [-3.774, 4.452, 4.407], [-5.027, 0.004, 4.403], [-3.77, 0.894, 4.407], [-6.291, 4.454, 4.408], [-5.033, 3.561, 4.407], [-7.55, 0.002, 4.407], [-1.257, 4.451, 4.408], [-6.289, 0.891, 4.406], [-2.516, 3.559, 4.409], [-1.257, 0.89, 4.408], [-3.772, 1.778, 5.667], [-1.253, 5.339, 5.669], [-6.29, 5.343, 5.665], [0.008, 2.669, 5.661], [-5.027, 2.67, 5.669], [-2.511, 6.227, 5.662], [-7.549, 6.231, 5.667], [-1.252, 1.784, 5.667], [-2.516, 2.668, 5.669], [-5.037, 6.237, 5.665], [-3.777, 5.346, 5.665], [-6.287, 1.78, 5.667], [-3.746, 0.881, 6.921], [-6.314, 4.447, 6.918], [-7.524, 3.564, 6.918], [-2.536, -0.002, 6.919], [-1.29, 4.447, 6.929], [-4.996, 3.562, 6.932], [-1.218, 0.882, 6.923], [-2.482, 3.554, 6.926], [-0.022, 7.114, 6.928], [-3.803, 4.456, 6.923], [-6.256, 0.894, 6.925], [-5.066, 0.001, 6.931], [-7.344, 2.674, 8.149], [-3.557, 1.773, 8.149], [-6.493, 5.33, 8.152], [-2.714, 6.239, 8.154], [-6.074, 1.789, 8.168], [-3.98, 5.352, 8.169], [-1.029, 1.755, 8.176], [-0.208, 6.214, 8.17], [-4.803, 2.681, 8.177], [-2.292, 2.663, 8.172], [-1.479, 5.318, 8.183], [-5.253, 6.245, 8.181], [-7.102, 3.369, 9.404], [-3.33, 1.077, 9.406], [-6.732, 4.63, 9.405], [-2.959, 6.937, 9.406], [-4.175, 4.656, 9.432], [-0.705, 1.055, 9.45], [-4.469, 3.384, 9.445], [-0.406, 6.905, 9.436], [-1.803, 4.62, 9.458], [-5.881, 1.096, 9.435], [-2.103, 3.35, 9.441], [-5.586, 6.946, 9.452], [-3.196, 2.328, 11.179], [-6.972, 2.115, 11.176], [-6.876, 5.885, 11.177], [-3.098, 5.679, 11.178], [-1.233, 4.003, 12.238], [-1.286, 0.443, 12.237], [-5.063, 4.001, 12.234], [-5.01, 0.439, 12.235], [-1.266, 2.221, 13.748], [-1.257, 5.782, 13.747], [-5.033, 5.783, 13.745], [-5.043, 2.222, 13.744], [-3.15, 4.002, 14.565], [-6.926, 0.441, 14.565], [-6.926, 4.002, 14.585], [-3.15, 0.441, 14.585], [-5.04, 4.001, 16.698], [-1.26, 4.002, 16.698], [-5.037, 0.441, 16.698], [-1.264, 0.442, 16.698], [-3.152, 5.781, 16.734], [-6.924, 5.782, 16.733], [-3.154, 2.222, 16.733], [-6.927, 2.221, 16.734], [-5.039, 5.784, 18.885], [-1.262, 5.782, 18.88], [-5.04, 2.223, 18.885], [-1.264, 2.221, 18.88], [-3.142, 4.001, 19.649], [-6.937, 4.002, 19.65], [-3.142, 0.441, 19.65], [-6.937, 0.441, 19.649], [-3.14, 5.782, 21.216], [-6.941, 5.782, 21.217], [-3.139, 2.221, 21.217], [-6.94, 2.221, 21.217], [-1.263, 4.001, 21.998], [-5.04, 3.999, 21.902], [-1.263, 0.44, 21.998], [-5.04, 0.438, 21.902]]}}, {"contact_face": "(110)", "contact_strains_percent": [-1.4, -2.9], "area_angstrom2": 53.8, "formula": "C144N24Si24Zr16", "electron_barrier_eV": 2.45, "hole_barrier_eV": 2.85, "interface_energy_J_per_m2": 4.54, "rough_electron_barriers_at_the_semiconductors_upper_and_lower_faces_from_the_field_in_its_middle_eV": [2.53, 2.37], "k_mesh": [4, 4, 1], "largest_force_eV_per_angstrom": 0.198, "relaxation_settled": true, "thickest_mixed_layer_angstrom": 0.0, "contact_atoms": 40, "contact_atoms_over_3.6_angstrom_from_the_semiconductors": 32, "structure_from_the_learned_potential": {"lattice_angstrom": [[0.0, 7.121, 0.0], [-7.553, 0.0, 0.0], [-3.007, 1.521, 31.113]], "species": ["Si", "Si", "Si", "Si", "Si", "Si", "Si", "Si", "Zr", "Zr", "Zr", "Zr", "N", "N", "N", "N", "N", "N", "N", "N", "N", "N", "N", "N", "C", "C", "C", "C", "C", "C", "C", "C", "C", "C", "C", "C", "C", "C", "C", "C", "C", "C", "C", "C", "C", "C", "C", "C", "C", "C", "C", "C", "C", "C", "C", "C", "C", "C", "C", "C", "C", "C", "C", "C", "C", "C", "C", "C", "C", "C", "C", "C", "C", "C", "C", "C", "C", "C", "C", "C", "C", "C", "C", "C", "C", "C", "C", "C", "C", "C", "C", "C", "C", "C", "C", "C", "C", "C", "C", "C", "C", "C", "C", "C", "C", "C", "C", "C", "C", "C", "C", "C", "C", "C", "C", "C", "C", "C", "C", "C", "C", "C", "C", "C", "C", "C", "C", "C", "C", "C", "C", "C", "C", "C", "C", "C", "C", "C", "C", "C", "C", "C", "C", "C", "C", "C", "C", "C", "C", "C", "C", "C", "C", "C", "C", "C", "C", "C", "C", "C", "C", "C", "C", "C", "C", "C", "C", "C", "N", "N", "N", "N", "N", "N", "N", "N", "N", "N", "N", "N", "Zr", "Zr", "Zr", "Zr", "Si", "Si", "Si", "Si", "Si", "Si", "Si", "Si", "Zr", "Zr", "Zr", "Zr", "Si", "Si", "Si", "Si", "Si", "Si", "Si", "Si", "Zr", "Zr", "Zr", "Zr"], "cartesian_positions_angstrom": [[-6.971, 2.493, -12.727], [-6.959, 6.092, -12.725], [-4.536, 4.286, -12.065], [-4.474, 0.746, -12.055], [-2.925, 2.598, -11.826], [-2.952, 6.081, -11.738], [-7.368, 4.294, -11.161], [-7.425, 0.722, -11.113], [-5.419, 2.422, -10.206], [-5.38, 5.964, -10.191], [-2.52, 0.968, -9.784], [-2.323, 4.346, -9.688], [-2.508, 2.683, -8.577], [-4.241, 1.062, -8.326], [-4.072, 4.69, -8.292], [-2.158, 6.914, -8.148], [-5.12, 3.674, -8.137], [-5.212, 0.072, -8.133], [-1.006, 4.574, -8.085], [-7.518, 3.638, -8.068], [-6.319, 4.488, -8.056], [-6.395, 0.891, -8.037], [-1.095, 0.685, -8.04], [-7.464, 7.082, -8.011], [-2.541, 2.468, -7.162], [-3.822, 5.403, -7.011], [-3.877, 1.748, -7.01], [-2.455, 6.186, -6.967], [-1.246, 1.698, -6.924], [-5.048, 2.713, -6.906], [-0.019, 2.681, -6.898], [-5.059, 6.288, -6.879], [-6.323, 1.819, -6.875], [-1.18, 5.316, -6.878], [-6.276, 5.352, -6.845], [-7.502, 6.233, -6.812], [-2.527, 3.556, -5.782], [-3.778, 4.457, -5.731], [-3.796, 0.875, -5.707], [-2.512, 7.107, -5.696], [-1.254, 4.421, -5.666], [-5.036, 3.578, -5.663], [-1.254, 0.886, -5.64], [-5.05, 0.024, -5.638], [-0.006, 3.543, -5.632], [-6.29, 4.451, -5.623], [-6.3, 0.92, -5.617], [-7.541, 0.01, -5.606], [-2.526, 2.666, -4.456], [-3.779, 1.786, -4.429], [-3.769, 5.341, -4.428], [-2.523, 6.229, -4.412], [-1.267, 1.784, -4.4], [-1.27, 5.33, -4.405], [-5.031, 2.678, -4.407], [-5.032, 6.231, -4.4], [-7.556, 2.664, -4.386], [-6.294, 5.346, -4.383], [-6.291, 1.794, -4.382], [-7.558, 6.226, -4.381], [0.0, 0.0, -3.147], [-1.259, 4.451, -3.147], [0.0, 3.561, -3.147], [-1.259, 0.89, -3.147], [-5.036, 0.0, -3.147], [-6.294, 4.451, -3.147], [-5.036, 3.561, -3.147], [-6.294, 0.89, -3.147], [-2.518, 0.0, -3.147], [-3.777, 4.451, -3.147], [-2.518, 3.561, -3.147], [-3.777, 0.89, -3.147], [-6.294, 1.78, -1.888], [0.0, 6.231, -1.888], [-6.294, 5.341, -1.888], [0.0, 2.67, -1.888], [-3.777, 1.78, -1.888], [-5.036, 6.231, -1.888], [-3.777, 5.341, -1.888], [-5.036, 2.67, -1.888], [-1.259, 1.78, -1.888], [-2.518, 6.231, -1.888], [-1.259, 5.341, -1.888], [-2.518, 2.67, -1.888], [-5.036, 3.561, -0.629], [-6.294, 0.89, -0.629], [-5.036, 0.0, -0.629], [-6.294, 4.451, -0.629], [-2.518, 3.561, -0.629], [-3.777, 0.89, -0.629], [-2.518, 0.0, -0.629], [-3.777, 4.451, -0.629], [0.0, 3.561, -0.629], [-1.259, 0.89, -0.629], [0.0, 0.0, -0.629], [-1.259, 4.451, -0.629], [-3.777, 5.341, 0.629], [-5.036, 2.67, 0.629], [-3.777, 1.78, 0.629], [-5.036, 6.231, 0.629], [-1.259, 5.341, 0.629], [-2.518, 2.67, 0.629], [-1.259, 1.78, 0.629], [-2.518, 6.231, 0.629], [-6.294, 5.341, 0.629], [-7.553, 2.67, 0.629], [-6.294, 1.78, 0.629], [-7.553, 6.231, 0.629], [-2.518, 0.0, 1.888], [-3.777, 4.451, 1.888], [-2.518, 3.561, 1.888], [-3.777, 0.89, 1.888], [0.0, 0.0, 1.888], [-1.259, 4.451, 1.888], [0.0, 3.561, 1.888], [-1.259, 0.89, 1.888], [-5.036, 0.0, 1.888], [-6.294, 4.451, 1.888], [-5.036, 3.561, 1.888], [-6.294, 0.89, 1.888], [-1.259, 1.78, 3.147], [-2.518, 6.231, 3.147], [-1.259, 5.341, 3.147], [-2.518, 2.67, 3.147], [-6.294, 1.78, 3.147], [-7.553, 6.231, 3.147], [-6.294, 5.341, 3.147], [-7.553, 2.67, 3.147], [-3.777, 1.78, 3.147], [-5.036, 6.231, 3.147], [-3.777, 5.341, 3.147], [-5.036, 2.67, 3.147], [-6.29, 4.445, 4.38], [0.003, 3.559, 4.385], [-0.003, 0.009, 4.383], [-6.292, 0.886, 4.388], [-1.26, 4.442, 4.39], [-1.266, 0.896, 4.4], [-5.025, 3.548, 4.412], [-5.03, -0.005, 4.414], [-2.518, -0.005, 4.426], [-2.53, 3.562, 4.42], [-3.779, 4.445, 4.435], [-3.771, 0.877, 4.451], [-6.31, 5.345, 5.608], [-7.556, 6.255, 5.62], [0.001, 2.663, 5.625], [-6.287, 1.761, 5.633], [-1.248, 5.342, 5.631], [-1.259, 1.792, 5.656], [-5.034, 6.216, 5.663], [-5.036, 2.636, 5.68], [-2.504, 6.223, 5.696], [-2.526, 2.685, 5.716], [-3.781, 5.335, 5.734], [-3.765, 1.778, 5.77], [-6.34, 4.444, 6.807], [-0.007, 3.554, 6.851], [-7.525, 0.03, 6.88], [-6.274, 0.893, 6.878], [-1.224, 4.485, 6.88], [-5.105, 3.534, 6.892], [-1.238, 0.937, 6.909], [-5.04, 7.048, 6.937], [-2.433, 7.089, 6.987], [-2.492, 3.609, 7.01], [-3.856, 4.412, 7.046], [-3.754, 0.689, 7.242], [-6.41, 5.306, 8.0], [-7.483, 6.219, 8.045], [-1.104, 5.406, 8.05], [-6.332, 1.831, 8.062], [-7.535, 2.687, 8.067], [-1.208, 1.905, 8.089], [-5.249, 6.1, 8.102], [-5.271, 2.775, 8.124], [-2.119, 6.287, 8.13], [-2.285, 2.808, 8.164], [-4.236, 5.123, 8.36], [-3.803, 0.78, 8.83], [-5.715, 4.004, 9.847], [-5.657, 0.482, 9.852], [-2.874, 5.998, 9.994], [-2.752, 2.166, 10.115], [-0.725, 4.084, 11.119], [-0.737, 0.518, 11.145], [-5.343, 5.817, 11.769], [-5.324, 2.268, 11.781], [-3.738, 4.058, 12.002], [-3.794, 0.467, 12.103], [-1.212, 5.839, 12.715], [-1.189, 2.299, 12.72], [-6.652, 0.49, 13.372], [-6.651, 4.056, 13.375], [-3.652, 5.817, 14.132], [-3.642, 2.281, 14.114], [-1.589, 0.491, 14.703], [-1.584, 4.055, 14.703], [-6.335, 5.836, 15.376], [-6.346, 2.268, 15.37], [-4.814, 0.5, 15.765], [-4.825, 4.045, 15.776], [-2.049, 5.834, 16.406], [-2.055, 2.268, 16.408], [-7.541, 0.487, 17.0], [-7.547, 4.048, 16.983], [-4.522, 5.851, 17.77], [-4.555, 2.268, 17.797]]}, "structure_relaxed_in_r2scan": {"lattice_angstrom": [[0.0, 7.121, 0.0], [-7.553, 0.0, 0.0], [-2.92, 1.459, 31.098]], "species": ["Si", "Si", "Si", "Si", "Si", "Si", "Si", "Si", "Zr", "Zr", "Zr", "Zr", "N", "N", "N", "N", "N", "N", "N", "N", "N", "N", "N", "N", "C", "C", "C", "C", "C", "C", "C", "C", "C", "C", "C", "C", "C", "C", "C", "C", "C", "C", "C", "C", "C", "C", "C", "C", "C", "C", "C", "C", "C", "C", "C", "C", "C", "C", "C", "C", "C", "C", "C", "C", "C", "C", "C", "C", "C", "C", "C", "C", "C", "C", "C", "C", "C", "C", "C", "C", "C", "C", "C", "C", "C", "C", "C", "C", "C", "C", "C", "C", "C", "C", "C", "C", "C", "C", "C", "C", "C", "C", "C", "C", "C", "C", "C", "C", "C", "C", "C", "C", "C", "C", "C", "C", "C", "C", "C", "C", "C", "C", "C", "C", "C", "C", "C", "C", "C", "C", "C", "C", "C", "C", "C", "C", "C", "C", "C", "C", "C", "C", "C", "C", "C", "C", "C", "C", "C", "C", "C", "C", "C", "C", "C", "C", "C", "C", "C", "C", "C", "C", "C", "C", "C", "C", "C", "C", "N", "N", "N", "N", "N", "N", "N", "N", "N", "N", "N", "N", "Zr", "Zr", "Zr", "Zr", "Si", "Si", "Si", "Si", "Si", "Si", "Si", "Si", "Zr", "Zr", "Zr", "Zr", "Si", "Si", "Si", "Si", "Si", "Si", "Si", "Si", "Zr", "Zr", "Zr", "Zr"], "cartesian_positions_angstrom": [[-7.123, 2.56, -12.756], [-7.112, 6.145, -12.755], [-4.51, 4.354, -12.063], [-4.46, 0.813, -12.049], [-2.919, 2.651, -11.806], [-2.961, 6.139, -11.726], [-7.489, 4.346, -11.169], [-7.524, 0.78, -11.138], [-5.555, 2.51, -10.32], [-5.551, 6.059, -10.307], [-2.55, 1.004, -9.78], [-2.382, 4.349, -9.706], [-2.504, 2.688, -8.59], [-4.229, 1.066, -8.304], [-4.058, 4.676, -8.258], [-2.16, 6.888, -8.172], [-5.106, 3.683, -8.133], [-5.201, 0.083, -8.14], [-1.003, 4.551, -8.102], [-7.504, 3.638, -8.073], [-6.313, 4.494, -8.058], [-6.394, 0.896, -8.053], [-1.111, 0.687, -8.072], [-7.461, 7.09, -8.024], [-2.54, 2.469, -7.18], [-3.816, 5.396, -7.01], [-3.883, 1.748, -7.011], [-2.446, 6.179, -6.969], [-1.241, 1.696, -6.936], [-5.055, 2.722, -6.912], [-0.01, 2.685, -6.906], [-5.056, 6.293, -6.896], [-6.321, 1.808, -6.882], [-1.179, 5.302, -6.893], [-6.279, 5.356, -6.855], [-7.509, 6.24, -6.826], [-2.518, 3.557, -5.775], [-3.772, 4.463, -5.724], [-3.796, 0.882, -5.705], [-2.517, 7.107, -5.694], [-1.248, 4.427, -5.665], [-5.034, 3.58, -5.66], [-1.253, 0.877, -5.65], [-5.05, 0.022, -5.646], [-0.005, 3.546, -5.634], [-6.289, 4.455, -5.627], [-6.297, 0.923, -5.615], [-7.537, 0.008, -5.611], [-2.522, 2.673, -4.455], [-3.772, 1.784, -4.429], [-3.774, 5.341, -4.424], [-2.521, 6.226, -4.418], [-1.267, 1.781, -4.408], [-1.262, 5.334, -4.402], [-5.025, 2.68, -4.405], [-5.037, 6.233, -4.403], [-7.556, 2.667, -4.39], [-6.294, 5.341, -4.384], [-6.289, 1.798, -4.38], [-7.55, 6.23, -4.383], [0.0, 0.0, -3.147], [-1.259, 4.451, -3.147], [0.0, 3.561, -3.147], [-1.259, 0.89, -3.147], [-5.036, 0.0, -3.147], [-6.294, 4.451, -3.147], [-5.036, 3.561, -3.147], [-6.294, 0.89, -3.147], [-2.518, 0.0, -3.147], [-3.777, 4.451, -3.147], [-2.518, 3.561, -3.147], [-3.777, 0.89, -3.147], [-6.294, 1.78, -1.888], [0.0, 6.231, -1.888], [-6.294, 5.341, -1.888], [0.0, 2.67, -1.888], [-3.777, 1.78, -1.888], [-5.036, 6.231, -1.888], [-3.777, 5.341, -1.888], [-5.036, 2.67, -1.888], [-1.259, 1.78, -1.888], [-2.518, 6.231, -1.888], [-1.259, 5.341, -1.888], [-2.518, 2.67, -1.888], [-5.036, 3.561, -0.629], [-6.294, 0.89, -0.629], [-5.036, 0.0, -0.629], [-6.294, 4.451, -0.629], [-2.518, 3.561, -0.629], [-3.777, 0.89, -0.629], [-2.518, 0.0, -0.629], [-3.777, 4.451, -0.629], [0.0, 3.561, -0.629], [-1.259, 0.89, -0.629], [0.0, 0.0, -0.629], [-1.259, 4.451, -0.629], [-3.777, 5.341, 0.629], [-5.036, 2.67, 0.629], [-3.777, 1.78, 0.629], [-5.036, 6.231, 0.629], [-1.259, 5.341, 0.629], [-2.518, 2.67, 0.629], [-1.259, 1.78, 0.629], [-2.518, 6.231, 0.629], [-6.294, 5.341, 0.629], [-7.553, 2.67, 0.629], [-6.294, 1.78, 0.629], [-7.553, 6.231, 0.629], [-2.518, 0.0, 1.888], [-3.777, 4.451, 1.888], [-2.518, 3.561, 1.888], [-3.777, 0.89, 1.888], [0.0, 0.0, 1.888], [-1.259, 4.451, 1.888], [0.0, 3.561, 1.888], [-1.259, 0.89, 1.888], [-5.036, 0.0, 1.888], [-6.294, 4.451, 1.888], [-5.036, 3.561, 1.888], [-6.294, 0.89, 1.888], [-1.259, 1.78, 3.147], [-2.518, 6.231, 3.147], [-1.259, 5.341, 3.147], [-2.518, 2.67, 3.147], [-6.294, 1.78, 3.147], [-7.553, 6.231, 3.147], [-6.294, 5.341, 3.147], [-7.553, 2.67, 3.147], [-3.777, 1.78, 3.147], [-5.036, 6.231, 3.147], [-3.777, 5.341, 3.147], [-5.036, 2.67, 3.147], [-6.293, 4.448, 4.38], [0.001, 3.559, 4.384], [-0.002, 0.013, 4.383], [-6.287, 0.885, 4.39], [-1.259, 4.45, 4.397], [-1.268, 0.893, 4.401], [-5.029, 3.552, 4.407], [-5.025, -0.002, 4.412], [-2.524, -0.001, 4.426], [-2.523, 3.562, 4.42], [-3.776, 4.447, 4.431], [-3.772, 0.891, 4.455], [-6.308, 5.347, 5.607], [-7.554, 6.254, 5.615], [-0.004, 2.662, 5.624], [-6.284, 1.762, 5.632], [-1.25, 5.35, 5.639], [-1.261, 1.788, 5.656], [-5.031, 6.218, 5.662], [-5.032, 2.643, 5.667], [-2.508, 6.23, 5.7], [-2.525, 2.688, 5.711], [-3.778, 5.334, 5.728], [-3.765, 1.79, 5.76], [-6.336, 4.44, 6.802], [-0.009, 3.548, 6.85], [-7.528, 0.014, 6.882], [-6.273, 0.883, 6.887], [-1.232, 4.488, 6.89], [-5.105, 3.527, 6.894], [-1.241, 0.936, 6.92], [-5.04, 7.032, 6.955], [-2.428, 7.077, 7.015], [-2.501, 3.604, 7.017], [-3.86, 4.415, 7.043], [-3.754, 0.65, 7.318], [-6.408, 5.286, 7.993], [-7.478, 6.202, 8.049], [-1.108, 5.388, 8.074], [-6.319, 1.82, 8.057], [-7.538, 2.681, 8.066], [-1.22, 1.897, 8.103], [-5.245, 6.072, 8.11], [-5.262, 2.758, 8.103], [-2.116, 6.28, 8.162], [-2.293, 2.803, 8.173], [-4.228, 5.104, 8.36], [-3.816, 0.785, 8.787], [-5.745, 3.974, 9.851], [-5.679, 0.451, 9.886], [-2.869, 6.011, 10.064], [-2.765, 2.163, 10.15], [-0.754, 4.12, 11.08], [-0.739, 0.537, 11.102], [-5.416, 5.798, 11.788], [-5.395, 2.262, 11.807], [-3.802, 4.048, 11.976], [-3.859, 0.457, 12.081], [-1.206, 5.86, 12.711], [-1.184, 2.296, 12.71], [-6.653, 0.481, 13.375], [-6.663, 4.046, 13.368], [-3.669, 5.818, 14.11], [-3.664, 2.282, 14.092], [-1.601, 0.49, 14.675], [-1.595, 4.05, 14.668], [-6.383, 5.829, 15.366], [-6.391, 2.27, 15.362], [-4.876, 0.495, 15.736], [-4.875, 4.043, 15.742], [-2.075, 5.828, 16.403], [-2.08, 2.265, 16.41], [-7.565, 0.482, 17.027], [-7.576, 4.044, 17.013], [-4.585, 5.851, 17.728], [-4.602, 2.266, 17.752]]}}], "notes_on_the_results": {"notes": ["the search could add or remove atoms at the chemical potentials given, as if from a reservoir, and the interface energy includes what that gained; had the two crystals been their only source, with pure elements left over, the same cells would give 5.09 J/m², or less if those elements reacted in turn"]}, "run_times": ["structure search with the learned potential PET-MAD, 6 runs (208 to 236 atoms): 1,127 to 1,684 s each on 16 vCPUs (AMD EPYC, Intel Xeon).", "r²SCAN relaxation in our DFT code, 3 runs (208 to 232 atoms): 142 to 260 s each on 16 vCPUs (AMD EPYC, Intel Xeon).", "r²SCAN single point in our DFT code, 3 runs (208 to 232 atoms): 310 to 664 s each on 16 vCPUs (AMD EPYC, Intel Xeon)."]}